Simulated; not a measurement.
{"formula": "Fe3Ir3Ga2", "space_group": "Pmmm", "property": "orbital make-up of the electronic states", "method": {"name": "r²SCAN, with Löwdin's projections of the states", "program": "our DFT code", "known_error": "In our tests on 61 crystals, our DFT code and VASP agreed within 0.05 eV on a centre and 1 point on a share nine times in ten, but another choice of orbitals often changes a share by 10 to 60% of itself, and typically moves a centre by 0.1 eV, or by 0.3 for an early metal's d and 0.7 for a metal's p."}, "notes": ["Our DFT code projects the states on free atoms' orbitals, made orthogonal by Löwdin's method, and our own script averages over energy, so counts and shares are approximate.", "A shell's centre is the mean energy of the middle 80% of its filled states, over all its element's atoms, and its marks are the means around their 10% and 90% points. Its count includes its share of the bonds, so a formally empty shell has one too.", "Energies are from the Fermi level, and states are counted down to −12 eV, or −17 for Ga 4s and Ga 4p. A shell may have gaps between its marks, so its centre is a mean and needn't be a level. Weight in a distant band can pull a mark far out, and the centre too.", "Densities of states are of both spins, and are converged to about 5%, except beside narrow peaks and in dips. Those at the Fermi level are averaged over about 0.1 eV, so beside a steep edge they take in its tail.", "The rest of the states lies in shells that aren't named, such as most elements' outer s, or in no orbital, as between the atoms. Most metals' empty p shells aren't projected on, so their neighbours' counts and shares take in part of that weight.", "These states are calculated without spin–orbit coupling, which would split Ir 5d.", "The remaining notes are on the crystal's structure and ground state.", "r²SCAN puts the magnetic metals Cr, Fe and Co too low in energy beside many of their compounds, so one that has been made can seem unstable, most of all where that element is among its competing phases.", "r²SCAN can give a metal moments that are too large, or that the real one lacks, and can choose the wrong order."], "caution": "The crystal's structure or ground state is in some doubt; see the notes after the results.", "structure": {"cell": {"a": 4.206, "b": 4.275, "c": 5.932}, "sites": [["Fe", "1a", 0, 0, 0], ["Fe", "2s", 0.5, 0, 0.2432], ["Ir", "1c", 0, 0, 0.5], ["Ir", "1f", 0.5, 0.5, 0], ["Ir", "1h", 0.5, 0.5, 0.5], ["Ga", "2r", 0, 0.5, 0.2479]], "relaxed_in": "r²SCAN", "starting_structure": "a calculated one from the Alexandria database"}, "values": {"filled_shells": {"Fe 3d": {"electrons_per_atom": 6.6, "centre_eV": -3.25, "lower_mark_eV": -5.5, "upper_mark_eV": -0.9}, "Ir 5d": {"electrons_per_atom": 8.1, "centre_eV": -3.49, "lower_mark_eV": -6.0, "upper_mark_eV": -1.3}, "Ga 4s": {"electrons_per_atom": 1.1, "centre_eV": -8.28, "lower_mark_eV": -10.6, "upper_mark_eV": -3.6}, "Ga 4p": {"electrons_per_atom": 2.5, "centre_eV": -4.87, "lower_mark_eV": -8.3, "upper_mark_eV": -1.6}}, "states_at_the_fermi_level_per_eV_per_atom": 0.4, "mean_states_per_eV_per_atom_in_ranges_from_the_fermi_level": {"−1.5 to 0 eV": 0.63, "−0.3 to 0 eV": 0.4, "0 to 0.3 eV": 0.45, "0 to 1.5 eV": 0.75}, "shares_at_the_fermi_level_percent": {"Fe 3d": 46, "Ir 5d": 35, "Ga 4p": 8, "Ga 4s": 3, "the rest": 9}, "states_at_the_fermi_level_per_eV_per_atom_of_its_element": {"Fe 3d": 0.48, "Ir 5d": 0.37, "Ga 4s": 0.046, "Ga 4p": 0.12}}, "ground_state": {"method": "r²SCAN", "program": "our DFT code", "energy_above_hull_meV_per_atom": 55, "magnetic_order": "antiferromagnetic", "kind_of_order_is_decided_in_this_method": false}, "notes_on_the_results": {"notes": ["Within 1.5 eV of the Fermi level the density of states, per eV and atom and averaged over about 0.1 eV, is highest (1.22) at +1.45 eV. Within 1.5 eV of the Fermi level it is lowest (0.34) at +0.35 eV.", "The remaining notes are on the crystal's structure and ground state.", "The crystal lies 55 meV per atom above another structure of this formula, one from our own calculations in space group Ibam.", "The magnetic order is undecided, since the lowest states are too close to rank with confidence."]}, "run_times": {"this_property": ["Our DFT code, r²SCAN single point with density of states (16 atoms, 216 k-points, 1,440-point k-mesh for the density of states, spin-polarised): 76 s on 16 vCPUs (AMD EPYC)."]}}